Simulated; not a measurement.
{"formula": "ZnMn2F6", "space_group": "Pnnm", "property": "relaxed structure and formation energy", "method": {"name": "r²SCAN+U (U = 1.7 eV on Mn)", "program": "dft", "known_error": "On oxides and halides with a U in our tests, it missed measured formation enthalpies by 0.03 eV per atom and volumes by 1% on average. Its competing phases and elements may have used any of our builds. Put on one zero, their energies agreed within 0.13 meV per atom in nine of ten, but about one magnetic run in fifty ended in another state."}, "notes": ["A learned potential took the relaxation's first steps, and DFT finished it. No distortion of lower symmetry was looked for, except any that an order of spins or orbitals brings, so the crystal may be unstable against one.", "The hull is built from a list of measured and predicted phases of these elements, in the same method. Most of those were relaxed by a learned potential and then loosely by DFT, which in a few left the potential's cell as it was.", "The energies of the metals with a U, and of O₂, F₂ and Cl₂, each have a shift that is fitted to measured formation enthalpies.", "In our tests on fluorides of Cr and Co, the method favoured the metal's higher valence by about 0.2 eV per metal atom, which bears on the energy above the hull.", "A label such as F1 counts that element's sites, in the structure's order.", "The formation energy is relative to hcp Zn, Mn's fitted energy and F₂'s fitted energy.", "In our tests on five chlorides and bromides, the gap in r²SCAN with a U was up to 1.5 eV too narrow. We have tested no fluoride, whose gap may be several eV too narrow.", "r²SCAN+U can choose the wrong magnetic order, or give one to a crystal that really has none."], "structure": {"cell": {"a": 4.919, "b": 5.455, "c": 8.947}, "sites": [["Zn", "2a", 0, 0, 0], ["Mn", "4f", 0, 0.5, 0.1884], ["F", "4g", 0.1936, 0.3219, 0], ["F", "8h", 0.2237, 0.8377, 0.1657]], "relaxed_in": "r²SCAN+U (U = 1.7 eV on Mn)", "before_relaxation": {"source": "a calculated one from the Alexandria database", "space_group": "Pnnm", "cell": {"a": 4.966, "b": 5.543, "c": 9.119}, "sites": [["Zn", "2a", 0, 0, 0], ["Mn", "4f", 0, 0.5, 0.1877], ["F", "4g", 0.1922, 0.323, 0], ["F", "8h", 0.2247, 0.8368, 0.1667]]}}, "values": {"formation_energy_eV_per_atom": -2.805, "energy_above_hull_meV_per_atom": 32, "band_gap_eV": 3.6, "gap_is_direct": false, "least_direct_gap_eV": 3.62, "density_g_per_cm3": 4.0, "volume_Å3_per_atom": 13.34, "magnetic_order": "antiferromagnetic", "kind_of_order_is_decided_in_this_method": true, "net_moment_μB_per_formula_unit": 0.0, "dimensions_of_bonding": 3, "is_polar": false, "nearest_neighbours_Å": {"Zn–F": 2.0, "Mn–F": 2.08}, "neighbours": {"Zn": "6 F (2 at 2.00 and 4 at 2.05 Å) [ZnF₆ octahedron, angles 83 to 97°]", "Mn": "6 F (2 at 2.08, 2 at 2.16 and 2 at 2.17 Å) [MnF₆ octahedron, angles 77 to 102°]", "F1": "1 Zn at 2.00 Å and 2 Mn at 2.17 Å", "F2": "1 Zn at 2.05 Å and 2 Mn at 2.08 and 2.16 Å"}, "shortest_distances_of_other_pairs_Å": {"Zn–Mn": 3.21, "Mn–Mn": 3.37}, "lowest_mixture_of_other_formulas": [{"formula": "MnF2", "space_group": "P4_2/mnm", "share_of_atoms": 0.667, "formation_energy_eV_per_atom": -2.953, "structure_is_from": "the Materials Project"}, {"formula": "ZnF2", "space_group": "P4_2/mnm", "share_of_atoms": 0.333, "formation_energy_eV_per_atom": -2.605, "structure_is_from": "the Materials Project"}], "energy_above_that_mixture_meV_per_atom": 32}, "notes_on_the_results": {"notes": ["Through its 6 F, Zn shares edges with 4 Mn, and corners with 4 Mn. Through its 6 F, Mn shares edges with 2 Zn and 1 Mn, and corners with 2 Zn and 4 Mn (Mn–F–Mn 130°).", "Another structure of this formula, one from Alexandria in space group P4_2/mnm, lies 29 meV per atom below the crystal. That structure has a formation energy of −2.834 eV per atom and 12.6 Å³ per atom, and is listed with 18 atoms in its primitive cell. On its own mesh of k-points, that structure's gap is 3.3 eV in r²SCAN+U (a full calculation may find another magnetic order, and a gap that differs by about 1 eV).", "Occupations of the d shells' natural orbitals, out of 1 for each spin, with U = 1.7 eV on Mn: Mn, majority 1.00 × 3, 0.99 × 2 and minority 0.07, 0.06, 0.03, 0.02 × 2.", "The band gap is indirect, from the zone-boundary point k = (0.5, 0.5, 0.5) to Γ. The least direct gap lies at Γ. Here k is in the reciprocal axes of the conventional cell."]}, "run_times": {"relaxation_and_ground_state": ["The learned potential PET-OMat, first guess at the structure, which DFT may not use (18 atoms): 10 s on 4 vCPUs (Intel Xeon).", "r²SCAN+U single point, 9 runs (18 atoms, spin-polarised): from 12 s (48 k-points, light settings) to 19 s (36 k-points, light settings) on 4 vCPUs (AMD EPYC), summing to 2.1 min.", "r²SCAN+U single point, 12 runs (spin-polarised): from 7 s (36 atoms, 24 k-points, light settings) to 17 s (18 atoms, 150 k-points) on 16 vCPUs (AMD EPYC), summing to 2.1 min.", "r²SCAN+U relaxation (18 atoms, 36 k-points, spin-polarised, 7 steps): 12 s on 16 vCPUs (AMD EPYC).", "r²SCAN+U single point with band energies, 2 runs (18 atoms, 150 k-points, spin-polarised): 18 s (bands at 16 k-points) and 19 s (bands at 68 k-points) on 16 vCPUs (AMD EPYC).", "Together these used 56 vCPU-minutes."]}}